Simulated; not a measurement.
{"formula": "SrAl2SiO3N2", "space_group": "P2_12_12_1", "property": "orbital make-up of the electronic states", "method": {"name": "r²SCAN, with Löwdin's projections of the states", "program": "our DFT code", "known_error": "In our tests on 61 crystals, our DFT code and VASP agreed within 0.05 eV on a centre and 1 point on a share nine times in ten, but another choice of orbitals often changes a share by 10 to 60% of itself, and typically moves a centre by 0.1 eV, or by 0.3 for an early metal's d and 0.7 for a metal's p."}, "notes": ["Our DFT code projects the states on free atoms' orbitals, made orthogonal by Löwdin's method, and our own script averages over energy, so counts and shares are approximate.", "A shell's centre is the mean energy of the middle 80% of its filled states, over all its element's atoms, and its marks are the means around their 10% and 90% points. Its count includes its share of the bonds, so a formally empty shell has one too.", "What a shell has below the lowest energy that is counted, as in the 2s bands of N, O and F, is left out, so its count can be short.", "Energies are from the valence-band top, and states are counted down to −12 eV. A shell may have gaps between its marks, so its centre is a mean and needn't be a level. Weight in a distant band can pull a mark far out, and the centre too.", "The shares of the highest filled and the lowest empty state are means over any states that are degenerate with them. Those within 0.3 eV can differ, since a flatter band nearby can outweigh that state.", "The empty d shell of Sr is projected on for the shares, and not for the counts.", "The d shell of Sr is wide enough to take in part of the neighbours' states, so its weight in the filled states can be too high.", "The remaining notes are on the crystal's structure and ground state.", "The gap in r²SCAN is typically 20 to 30% too narrow, by our tests."], "caution": "Some of these results are doubtful; see the notes after them.", "values": {"filled_shells": {"Al 3p": {"electrons_per_atom": 0.8, "centre_eV": -3.61, "lower_mark_eV": -5.5, "upper_mark_eV": -1.5}, "Si 3p": {"electrons_per_atom": 1.1, "centre_eV": -4.19, "lower_mark_eV": -6.0, "upper_mark_eV": -1.7}, "O 2p": {"electrons_per_atom": 5.2, "centre_eV": -3.02, "lower_mark_eV": -5.5, "upper_mark_eV": -1.4}, "N 2p": {"electrons_per_atom": 4.6, "centre_eV": -2.28, "lower_mark_eV": -5.7, "upper_mark_eV": -0.3}}, "shares_within_0.3_eV_of_the_valence_band_top_percent": {"N 2p": 76, "O 2p": 14, "Sr 4d": 3, "Al 3p": 2, "Si 3p": 1, "the rest": 4}, "shares_within_0.3_eV_of_the_conduction_band_bottom_percent": {"Sr 4d": 2, "O 2p": 2, "Al 3p": 2, "N 2p": 1, "Si 3p": 1, "the rest": 93}, "shares_of_the_highest_filled_state_percent": {"N 2p": 74, "O 2p": 16, "Sr 4d": 3, "Si 3p": 2, "the rest": 4}, "shares_of_the_lowest_empty_state_percent": {"Sr 4d": 1, "Si 3p": 1, "the rest": 97}}, "structure": {"cell": {"a": 4.934, "b": 8.066, "c": 11.311}, "sites": [["Sr", "4a", 0.0155, 0.0429, 0.164], ["Al", "4a", 0.0032, 0.1632, 0.8382], ["Al", "4a", 0.0143, 0.4715, 0.0427], ["Si", "4a", 0.0031, 0.2979, 0.5747], ["O", "4a", 0.0452, 0.3466, 0.9169], ["O", "4a", 0.1276, 0.2084, 0.6955], ["O", "4a", 0.1517, 0.3689, 0.1679], ["N", "4a", 0.169, 0.9804, 0.9044], ["N", "4a", 0.21, 0.6565, 0.9922]], "relaxed_in": "r²SCAN", "starting_structure": "a calculated one from the Materials Project"}, "ground_state": {"method": "r²SCAN", "program": "our DFT code", "energy_above_hull_meV_per_atom": 3, "magnetic_order": "none"}, "notes_on_the_results": {"notes": ["The rest of the states lies in shells that aren't named, such as most elements' outer s, or in no orbital, as between the atoms. At the conduction-band bottom it is so large that the named shells are a poor description. Most metals' empty p shells aren't projected on, so their neighbours' counts and shares take in part of that weight."]}, "run_times": {"this_property": ["Our DFT code, r²SCAN single point with density of states, 2 runs (36 atoms, 45 k-points, 385-point k-mesh for the density of states): 69 to 80 s each on 16 vCPUs (AMD EPYC).", "Of these, the runs added for the analysis of the shells (methods run: r²SCAN) used 18 vCPU-minutes.", "Of these, the runs added for the analysis of the band edges (methods run: r²SCAN) used 21 vCPU-minutes.", "A calculation may also rest on runs that weren't added for it."]}}